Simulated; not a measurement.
{"formula": "CoZnSn", "space_group": "P2_1/m", "property": "orbital make-up of the electronic states", "method": {"name": "r²SCAN, with Löwdin's projections of the states", "program": "our DFT code", "known_error": "In our tests on 61 crystals, our DFT code and VASP agreed within 0.05 eV on a centre and 1 point on a share nine times in ten, but another choice of orbitals often changes a share by 10 to 60% of itself, and typically moves a centre by 0.1 eV, or by 0.3 for an early metal's d and 0.7 for a metal's p."}, "notes": ["Our DFT code projects the states on free atoms' orbitals, made orthogonal by Löwdin's method, and our own script averages over energy, so counts and shares are approximate.", "A shell's centre is the mean energy of the middle 80% of its filled states, over all its element's atoms, and its marks are the means around their 10% and 90% points. Its count includes its share of the bonds, so a formally empty shell has one too.", "In our tests against measurement (in arXiv:1505.05245 and arXiv:2007.11150), r²SCAN put the d states of Zn and Cd 1.6 to 3.2 eV too high.", "Energies are from the Fermi level, and states are counted down to −12 eV, or −17 for Zn 3d, Sn 5s and Sn 5p. A shell may have gaps between its marks, so its centre is a mean and needn't be a level. Weight in a distant band can pull a mark far out, and the centre too.", "Densities of states are of both spins, and are converged to about 5%, except beside narrow peaks and in dips. Those at the Fermi level are averaged over about 0.1 eV, so beside a steep edge they take in its tail.", "The rest of the states lies in shells that aren't named, such as most elements' outer s, or in no orbital, as between the atoms. Most metals' empty p shells aren't projected on, so their neighbours' counts and shares take in part of that weight.", "These states are calculated without spin–orbit coupling, which would split Sn 5p.", "The remaining notes are on the crystal's structure and ground state.", "r²SCAN puts the magnetic metals Cr, Fe and Co too low in energy beside many of their compounds, so one that has been made can seem unstable, most of all where that element is among its competing phases. r²SCAN puts grey tin, the reference for Sn, about 0.1 eV per atom too far below white tin, the metal (against the real difference in Mehl et al., arXiv:2010.07168). So a metal's formation energy can be about 0.1 eV too high for each Sn atom, as our fit to measured intermetallics also finds, with a wide scatter. That changes its energy above the hull only where elemental Sn is a competing phase.", "r²SCAN can give a metal moments that are too large, or that the real one lacks, and can choose the wrong order."], "caution": "The crystal's structure or ground state is in some doubt; see the notes after the results.", "structure": {"cell": {"a": 5.114, "b": 3.957, "c": 5.122, "beta": 105.48}, "sites": [["Co", "2e", 0.1062, 0.25, 0.4048], ["Zn", "2e", 0.0952, 0.25, 0.8984], ["Sn", "2e", 0.5853, 0.25, 0.3064]], "relaxed_in": "r²SCAN", "starting_structure": "a calculated one from the Alexandria database"}, "values": {"filled_shells": {"Co 3d": {"electrons_per_atom": 8.0, "centre_eV": -2.21, "lower_mark_eV": -3.9, "upper_mark_eV": -0.7}, "Zn 3d": {"electrons_per_atom": 10.0, "centre_eV": -7.55, "lower_mark_eV": -7.9, "upper_mark_eV": -7.1}, "Sn 5s": {"electrons_per_atom": 1.6, "centre_eV": -7.68, "lower_mark_eV": -10.4, "upper_mark_eV": -3.0}, "Sn 5p": {"electrons_per_atom": 3.1, "centre_eV": -3.59, "lower_mark_eV": -7.8, "upper_mark_eV": -0.9}}, "states_at_the_fermi_level_per_eV_per_atom": 0.39, "mean_states_per_eV_per_atom_in_ranges_from_the_fermi_level": {"−1.5 to 0 eV": 0.73, "−0.3 to 0 eV": 0.39, "0 to 0.3 eV": 0.42, "0 to 1.5 eV": 0.49}, "shares_at_the_fermi_level_percent": {"Co 3d": 51, "Sn 5p": 27, "Sn 5s": 4, "Zn 3d": 1, "the rest": 17}, "states_at_the_fermi_level_per_eV_per_atom_of_its_element": {"Co 3d": 0.6, "Zn 3d": 0.01, "Sn 5s": 0.044, "Sn 5p": 0.32}}, "ground_state": {"method": "r²SCAN", "program": "our DFT code", "energy_above_hull_meV_per_atom": 93, "magnetic_order": "ferromagnetic", "kind_of_order_is_decided_in_this_method": false}, "notes_on_the_results": {"notes": ["Within 1.5 eV of the Fermi level the density of states, per eV and atom and averaged over about 0.1 eV, is highest (0.99) at −0.70 eV. Within 1.5 eV of the Fermi level it is lowest (0.33) at the upper end of that range.", "The remaining notes are on the crystal's structure and ground state.", "The magnetic order is undecided, since the lowest states are too close to rank with confidence."]}, "run_times": {"this_property": ["Our DFT code, r²SCAN single point with density of states (6 atoms, 441 k-points, 2,873-point k-mesh for the density of states, spin-polarised): 77 s on 16 vCPUs (Intel Xeon)."]}}